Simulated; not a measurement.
{"formula": "GaMoF6", "space_group": "R-3", "property": "infrared spectrum", "method": {"name": "r²SCAN+U (U = 2.7 eV on Mo), from the harmonic vibrations at Γ and the Born charges, with those charges from Berry phases, and with the electronic permittivity in HSE06", "program": "dft", "known_error": "In our tests of r²SCAN on 200 measured infrared and Raman lines of 41 crystals, half of the frequencies were within 1.6% and nine in ten within 7%, soft ones worst, but no intensity was compared with a measurement; none of those tests was on a magnet."}, "notes": ["In our tests HSE06's electronic permittivity was 5% below the measured one in MnO, and 7 to 25% below PBEsol+U's in four oxides.", "By symmetry, the optical modes are 3Ag + 3Eg, seen in Raman spectra alone; and 4Au + 4Eu, seen in infrared spectra alone.", "Only a few kinds of bond are examined in naming a mode's motion, so it may also stretch others.", "The lines are at their harmonic, transverse frequencies. Stability away from Γ wasn't calculated. Intensities are areas, averaged over directions and for a mole of the formula as it's written. A relative one has the largest as 100, and is null where symmetry forbids the line. Brackets give the direction of the field that is absorbed. Only the main shares of the kinetic energy are given.", "The remaining notes are on the crystal's structure and ground state.", "The gap in r²SCAN+U may be too narrow, but a U on Mo or W can also open a gap in a crystal that is really a metal.", "r²SCAN+U can choose the wrong magnetic order, or give one to a crystal that really has none."], "caution": "The crystal's structure or ground state is in some doubt; see the notes after the results.", "values": {"infrared_active_lines": 8, "strongest_line_cm-1": 522, "its_intensity_km_per_mol": 1007, "total_intensity_km_per_mol": 2434, "highest_polar_longitudinal_frequency_cm-1": 648, "lines": [{"frequency_cm-1": 141, "symmetry": "Eg", "relative_intensity": null, "raman_active": true, "kinetic_energy": "F 100%"}, {"frequency_cm-1": 184, "symmetry": "Eu (⊥ c)", "relative_intensity": 4, "raman_active": false, "kinetic_energy": "F 94%"}, {"frequency_cm-1": 208, "symmetry": "Au (∥ c)", "relative_intensity": 3, "raman_active": false, "kinetic_energy": "F 69%, Mo 29%"}, {"frequency_cm-1": 222, "symmetry": "Eu (⊥ c)", "relative_intensity": 16, "raman_active": false, "kinetic_energy": "Ga 38%, F 34%, Mo 28%"}, {"frequency_cm-1": 236, "symmetry": "Au (∥ c)", "relative_intensity": 19, "raman_active": false, "kinetic_energy": "F 66%, Ga 34%"}, {"frequency_cm-1": 239, "symmetry": "Ag", "relative_intensity": null, "raman_active": true, "kinetic_energy": "F 100%"}, {"frequency_cm-1": 274, "symmetry": "Ag", "relative_intensity": null, "raman_active": true, "kinetic_energy": "F 100%"}, {"frequency_cm-1": 305, "symmetry": "Eg", "relative_intensity": null, "raman_active": true, "kinetic_energy": "F 100%"}, {"frequency_cm-1": 367, "symmetry": "Eu (⊥ c)", "relative_intensity": 35, "raman_active": false, "kinetic_energy": "F 44%, Ga 31%, Mo 25%"}, {"frequency_cm-1": 369, "symmetry": "Au (∥ c)", "relative_intensity": 0, "raman_active": false, "kinetic_energy": "F 39%, Mo 31%, Ga 30%"}, {"frequency_cm-1": 476, "symmetry": "Eg", "relative_intensity": null, "raman_active": true, "kinetic_energy": "F 100%", "motion": "stretches Ga–F"}, {"frequency_cm-1": 515, "symmetry": "Au (∥ c)", "relative_intensity": 65, "raman_active": false, "kinetic_energy": "F 86%", "motion": "stretches Ga–F"}, {"frequency_cm-1": 522, "symmetry": "Eu (⊥ c)", "relative_intensity": 100, "raman_active": false, "kinetic_energy": "F 88%", "motion": "stretches Ga–F"}, {"frequency_cm-1": 635, "symmetry": "Ag", "relative_intensity": null, "raman_active": true, "kinetic_energy": "F 100%", "motion": "stretches Ga–F"}]}, "structure": {"cell": {"a": 5.059, "c": 13.78}, "sites": [["Ga", "3a", 0, 0, 0], ["Mo", "3b", 0, 0, 0.5], ["F", "18f", 0.0181, 0.3748, 0.746]], "relaxed_in": "r²SCAN+U (U = 2.7 eV on Mo)", "starting_structure": "a calculated one, made by putting other elements into a structure from the Materials Project or the Crystallography Open Database and relaxing it with the learned potential PET-OMat"}, "ground_state": {"method": "r²SCAN+U", "program": "dft", "energy_above_hull_meV_per_atom": 0, "magnetic_order": "ferromagnetic", "kind_of_order_is_decided_in_this_method": false}, "notes_on_the_results": {"notes": ["The Born charges, as means over directions and each element's atoms, are 3.38 for Ga, 3.39 for Mo and −1.13 for F. A line's dipole needn't follow from the mean Born charges, since their principal values run from −2.08 to −0.61 for F.", "The remaining notes are on the crystal's structure and ground state.", "The magnetic order is undecided, since the lowest states are too close to rank with confidence.", "The gap depends on the order: in r²SCAN+U and on the same k-points, another state, with opposed spins and no net moment, has a gap that is 0.12 eV wider."]}, "run_times": {"this_property": ["r²SCAN+U finite-difference Γ-point phonons with their ground state (8 atoms, 98 k-points, spin-polarised): 35 s on 16 vCPUs (AMD EPYC).", "r²SCAN+U single point with Berry-phase polarisation, 9 runs (8 atoms, 5×5×5 k-mesh, spin-polarised): 9 to 20 s each on 4 vCPUs (AMD EPYC), summing to 2.7 min.", "HSE06 single point (8 atoms, 3×3×3 k-mesh, spin-polarised): 9 s on 16 vCPUs (AMD EPYC).", "HSE06 DFPT permittivity and Born charges with their ground state (8 atoms, 3×3×3 k-mesh, further k-points of its own for the field's response, spin-polarised): 54 s on 16 vCPUs (AMD EPYC).", "Together these used 37 vCPU-minutes."]}}